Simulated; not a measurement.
{"formula": "La2Rh4AuSb3", "space_group": "P-4m2", "property": "Bader charges", "method": {"name": "r²SCAN, with Bader's analysis of the density", "program": "our DFT code", "known_error": "In our tests on over 100 crystals, our DFT code's and VASP's mean charges of an element differed by 0.01 e in the median, and by about 0.3 e at most, in perchlorates, where our DFT code's match a calculation with all the electrons."}, "notes": ["Sites are numbered by element in the order of the structure's list, and are given only where an element's atoms differ by 0.05 e or more.", "A Bader charge is not an oxidation state: in a salt it's usually smaller, and in an alloy it also counts how the atoms share the space.", "Our own script averages the atoms' charges, and gives any maximum of the density on a bond between two like atoms of a non-metal or metalloid to those atoms.", "Electrons between the atoms, as in an electride, count as an atom's unless the density has a maximum there.", "The values leave out spin–orbit coupling."], "structure": {"cell": {"a": 4.418, "c": 10.926}, "sites": [["La", "2g", 0, 0.5, 0.2614], ["Rh", "1a", 0, 0, 0], ["Rh", "1b", 0.5, 0.5, 0], ["Rh", "2g", 0, 0.5, 0.6371], ["Au", "1c", 0.5, 0.5, 0.5], ["Sb", "1d", 0, 0, 0.5], ["Sb", "2g", 0, 0.5, 0.8687]], "relaxed_in": "r²SCAN", "starting_structure": "a calculated one from the Alexandria database"}, "values": {"mean_charges_e": {"La": 1.63, "Rh": -0.7, "Au": -0.57, "Sb": 0.04}, "charges_of_unlike_sites_e": {"Rh1": -0.61, "Rh2": -0.62, "Rh3": -0.79}, "mean_basin_volumes_Å3": {"La": 21.9, "Rh": 20.6, "Au": 21.2, "Sb": 22.0}}, "ground_state": {"method": "r²SCAN", "program": "our DFT code", "energy_above_hull_meV_per_atom": 12, "magnetic_order": "none"}, "run_times": {"this_property": ["Our DFT code, r²SCAN single point with Bader charges (10 atoms, 384 k-points): 59 s on 4 vCPUs (AMD EPYC)."]}}